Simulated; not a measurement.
{"step": "CH3CH2I* → C2H5* + I*", "covered_by": "PhEt*, 3 in the cell, or 1.7 a nm²", "abbreviations": {"PhEt": "ethylbenzene, C8H10"}, "face": "Mo(110)", "about": "Part of a network of reactions for the thermal atomic layer deposition of Mo on itself. The slab was cut from the crystal at rev-vdW-DF2's lattice (a = 3.149 Å), and is 6.7 Å thick, with its lowest 50% of atoms held. In rev-vdW-DF2's tests of this slab with Cl, CO and an adatom, a finer k-mesh than the energies' moved an energy of adsorption by up to 0.03 eV (1.5%), a wider cell (where the site was the same) by 0.02 eV (0.8%), and more held layers by 0.02 eV (0.9%), where the percentages are of those energies' mean size. ", "method": "Plane-wave PAW DFT in our DFT code. rev-vdW-DF2 made the structures and vibrations, from starts that learned potentials proposed, and r²SCAN+rVV10, optB88-vdW and RPBE are single points on those structures. optB88-vdW is close kin to rev-vdW-DF2, so their agreement shows little. RPBE has no dispersion, so it binds large fragments too weakly, to the slab and to each other. A star marks what is adsorbed. Energies are electronic, with no zero-point energy unless they say so. PET-MAD ran with D3 dispersion. The slab is Mo100, with its lowest 50 atoms held, in a cell of 1.75 nm² by 25 Å, with a dipole correction. Its k-mesh is 2×2 shifted for structures and 3×3 for energies, which are extrapolated from a Gaussian smearing of 0.2 eV. Each energy had a search for lower electronic states. rev-vdW-DF2's also tested for a magnet, and the other methods have spin only where it found one. In a bond or a structure the slab's atoms are marked (s) and the layer's (l), and z is from the slab's highest atom under the layer alone. Atoms count as bonded within 1.22 times the sum of their covalent radii plus 0.1 Å, and hollows of different stacking aren't told apart. Wavenumbers are with the slab held still, so by the reduced mass the stretch of a bond to one of its atoms is too low, by up to about half where that atom is much the lighter. The layer is held still too, so the stretch of a heavy atom's bond to one of its light atoms can be several times too low. The layer's copies are spectators, and whatever the equation names is added to them. Every structure has that same count, which stay whole on the slab but are arranged anew, and its energy is taken against the layer alone, as its own search arranged it, which needn't be the lowest way. What is added can squeeze the spectators into the rest of a small cell, which can cost more than on a wide face at this coverage. Only a metal atom that is added, bare or in a complex, may bond to spectators, and not if one of its ligands is their like. Any other bond to one counts as another species, and so as another step. Whether such a layer would form, or last at a process's temperature, isn't tested here. Each reactant and product is at its lowest found, in a cell of its own with the whole layer.", "the_layer_alone_in_rev-vdW-DF2": {"copies_by_their_bonds": {"C to 1 Mo (×3); C to 2 Mo (×2); C to 3 Mo": 3}}, "search": "The learned potential PET-MAD began 18 scans and 40 guesses with the bonds half made, tried tops in 80 further arrangements of the spectators, and refined the lowest. DFT tried 4 of its lowest paths, and a lower one may exist. Moves between sites, of the spectators too, are taken to be faster than the step.", "known_errors": ["Against 15 barriers of small molecules on Ru, Rh, Ir and NiAl, derived from measurements (three are those of functionals that match molecular beams, one of them RPBE), the mean absolute error was 0.41 eV (46% of the mean size) in rev-vdW-DF2, 0.50 (55%) in r²SCAN+rVV10, 0.35 (39%) in optB88-vdW and 0.16 (18%) in RPBE. On average rev-vdW-DF2 put the 7 from the gas 0.56 eV (77%) too low, the 5 splittings on the surface 0.29 eV (31%) too low and the 3 recombinations 0.28 eV (22%) too high. In rev-vdW-DF2, 29 differences between them of over 0.2 eV (0.87 on average) were 58% off, and 86% had the right sign. So rev-vdW-DF2 missed our pass mark (0.2 eV and 25%, with differences under 50% off and 85% right in sign). RPBE met it. Trends between faces are barely tested. No measured case had a halogen, a precursor or a large ligand, or was on Mo or a silicide.", "That check is of clean faces. Among spectators only two values were checked, water's binding among O on Ru and CO's barrier to burning among O on Rh (with 0.44 of a layer, against the measured 0.5), and the mean absolute error was 0.18 eV (20% of the mean size) in rev-vdW-DF2, 0.33 (37%) in r²SCAN+rVV10, 0.18 (21%) in optB88-vdW and 0.27 (30%) in RPBE. These are too few for a pass.", "A lower arrangement may exist. A fragment that is no step's reactant has seldom had such a start.", "Of 161 random states and tops on covered faces, a search twice as long from another seed found one lower by over 0.1 eV for 29 (18%), by 1.12 eV at most, and only a higher one for 25. It found one for 1 of the 2 that had none.", "In 14 random cases with no spin in the narrower cells, VASP's r²SCAN+rVV10 gave the saddles' heights over their two ends within 0.008 eV of this program's on average (1.0% of their mean size), and 0.04 eV at worst."], "outcome": "The top is a saddle that was converged on DFT's forces, with a negative curvature along its mode. DFT relaxations from its two sides gave the structures before and after it. Those could stop at 0.05 eV/Å, so either may be a shelf and no true minimum.", "top_above_the_reactants_eV": {"covered": {"rev-vdW-DF2": 0.3, "r²SCAN+rVV10": 0.09, "optB88-vdW": 0.26, "RPBE": 0.49, "range": "0.40 eV, 140% of their mean size (0.21 eV without RPBE)"}, "clean": {"rev-vdW-DF2": 0.25, "r²SCAN+rVV10": 0.24, "optB88-vdW": 0.26, "RPBE": 0.31}}, "top_above_the_free_molecule_eV": {"covered": {"rev-vdW-DF2": -0.98, "r²SCAN+rVV10": -1.31, "optB88-vdW": -1.08, "RPBE": 0.26, "range": "1.57 eV, 173% of their mean size (0.33 eV without RPBE)", "signs": "differ, but only by RPBE's"}, "clean": {"rev-vdW-DF2": -1.16, "r²SCAN+rVV10": -1.31, "optB88-vdW": -1.15, "RPBE": -0.24}}, "top_above_the_products_eV": {"covered": {"rev-vdW-DF2": 2.35, "r²SCAN+rVV10": 2.38, "optB88-vdW": 2.2, "RPBE": 2.14, "range": "0.24 eV, 11% of their mean size (0.18 eV without RPBE)"}, "clean": {"rev-vdW-DF2": 2.32, "r²SCAN+rVV10": 2.55, "optB88-vdW": 2.22, "RPBE": 2.0}}, "reaction_energy_eV": {"covered": {"rev-vdW-DF2": -2.05, "r²SCAN+rVV10": -2.29, "optB88-vdW": -1.95, "RPBE": -1.65, "range": "0.64 eV, 32% of their mean size (0.34 eV without RPBE)", "signs": "agree"}, "clean": {"rev-vdW-DF2": -2.07, "r²SCAN+rVV10": -2.31, "optB88-vdW": -1.96, "RPBE": -1.69}}, "rise_of_the_top_from_the_clean_face_eV": {"rev-vdW-DF2": 0.18, "r²SCAN+rVV10": 0.0, "optB88-vdW": 0.07, "RPBE": 0.5, "range": "0.50 eV, 267% of their mean size (0.18 eV without RPBE)", "signs": "too near zero to tell"}, "rates": {"about": "By transition-state theory, at kT/h over the highest in free energy of the top and the two sides, with no tunnelling, diffusion or count of equivalent paths. Where two fragments meet, a constant is per site, and is to be multiplied by both coverages. The adsorbate's atoms vibrate harmonically on a rigid slab, with imaginary modes and those under 50 cm⁻¹ raised to that, which understates the entropy of what is loosely bound. They leave out the layer's own vibrations and the entropy of its arrangements.", "°C": [200, 300, 400], "forward": {"rev-vdW-DF2_zero_point_change_to_the_top_eV": -0.09, "rev-vdW-DF2_prefactor_over_the_top_at_300_°C_per_s": "7.8e+12", "log10_rate_constant_per_s": {"rev-vdW-DF2": [10.5, 11.0, 11.4], "r²SCAN+rVV10": [12.9, 12.9, 13.0], "optB88-vdW": [11.0, 11.4, 11.7], "RPBE": [8.5, 9.3, 9.9], "range": [4.4, 3.6, 3.1], "range_without_RPBE": [2.4, 1.9, 1.6]}}, "backward": {"rev-vdW-DF2_zero_point_change_to_the_top_eV": -0.02, "rev-vdW-DF2_prefactor_over_the_top_at_300_°C_per_s": "1.0e+14", "log10_rate_constant_per_s": {"rev-vdW-DF2": [-10.9, -6.5, -3.4], "r²SCAN+rVV10": [-11.2, -6.7, -3.6], "optB88-vdW": [-9.3, -5.2, -2.2], "RPBE": [-8.7, -4.6, -1.8], "range": [2.5, 2.1, 1.8], "range_without_RPBE": [1.9, 1.5, 1.4]}}, "from_the_gas": {"about": "Of an ideal gas that is trapped at every collision, and then either leaves or takes this step, on 15 sites a nm². It assumes a free way to where the path begins, which may be a ready hole in the layer, so the real chance may be orders of magnitude lower.", "collisions_per_site_and_s_at_10_Pa": [6500.0, 5900.0, 5400.0], "log10_chance_per_collision_if_the_way_in_is_free": {"rev-vdW-DF2": [0.0, 0.0, 0.0], "r²SCAN+rVV10": [0.0, 0.0, 0.0], "optB88-vdW": [0.0, 0.0, 0.0], "RPBE": [-5.5, -4.9, -4.5], "range": [5.5, 4.9, 4.5], "range_without_RPBE": [0.0, 0.0, 0.0]}}}, "in_rev-vdW-DF2": {"apart": {"CH3CH2I*": "I to 2 Mo", "C2H5*": "C to 3 Mo; H to 1 Mo (×2); C to 1 Mo", "I*": "I to 3 Mo"}, "along_the_path": {"before": {"eV_against_the_top_on_the_structures_mesh": -0.29, "parting_C5–I8_Å": 2.35, "bonded": "I to 2 Mo"}, "top": {"eV_against_the_top_on_the_structures_mesh": 0.0, "parting_C5–I8_Å": 3.0, "bonded": "I to 3 Mo"}, "after": {"eV_against_the_top_on_the_structures_mesh": -1.76, "parting_C5–I8_Å": 3.89, "bonded": "C to 1 Mo; H to 1 Mo; C to 2 Mo; I to 3 Mo"}}, "at_the_top": {"bonds_to_the_slab_Å": {"I8–Mo(s)": [2.74, 2.87, 3.1]}, "own_bonds_Å": {"C1–H2": 1.1, "C1–H3": 1.11, "C1–H4": 1.11, "C1–C5": 1.49, "C5–H6": 1.09, "C5–H7": 1.1}, "bader_charge_e": -0.5, "bader_charges_e": {"C1": 0.02, "H2": -0.0, "H3": 0.0, "H4": -0.01, "C5": -0.12, "H6": 0.01, "H7": -0.02, "I8": -0.37}, "work_function_eV": {"the_layer_alone": 3.58, "with_it": 3.56}, "moment_of_the_cell_μB": 0.64, "wavenumbers_cm-1": "237i 41 70 75 79 110 131 141 219 325 640 798 950 1042 1163 1333 1392 1407 1414 2795 2829 2929 2968 3080", "to_the_nearest_spectators_Å": ["C5–H(l) 2.60", "I8–H(l) 2.83", "I8–H(l) 3.09"], "structure_Å": "C1 0.00 0.00 3.57; H2 -0.24 -0.86 4.21; H3 -0.33 0.91 4.12; H4 -0.65 -0.07 2.67; C5 1.44 0.05 3.21; H6 2.18 -0.21 3.96; H7 1.76 0.83 2.50; I8 1.81 -2.75 2.18; Mo(s) 0.23 -2.12 -0.13; Mo(s) 1.18 -4.69 -0.16; Mo(s) 3.02 -2.14 -0.20; H(l) 3.94 0.30 2.54; H(l) -0.99 -2.60 2.60; H(l) 1.13 -5.69 2.87"}}, "notes": ["Some of the clean face's values are from a cell of another width.", "The top's structure and vibrations were found without spin. Its single point has spin, which lowers it by 0.07 eV in rev-vdW-DF2."], "doubts": ["The barrier to getting through the layer from the gas has no estimate here, and may be what limits this step.", "Some of these results are doubtful; see the notes after them."], "notes_on_the_results": {"doubts": ["The top has a force of 0.39 eV/Å in the run that gave its energy."]}, "run_times": ["a search for a fragment's layers with the learned potential PET-MAD (226 atoms): 3,383 s on 16 vCPUs (AMD EPYC).", "anneals by molecular dynamics, and relaxations with a learned potential, and not DFT (154 atoms): 136 s on one shared H100.", "relaxations with a learned potential, and not DFT (154 atoms): 2 s on one shared H100.", "rev-vdW-DF2 relaxation of a slab in our DFT code, 5 runs (154 atoms): 256 to 838 s each on 16 vCPUs (AMD EPYC, Intel Xeon).", "a run of our DFT code that needed more memory, 2 runs (154 to 162 atoms): 186 to 444 s each on 16 vCPUs (AMD EPYC, Intel Xeon).", "rev-vdW-DF2 single point on a slab in our DFT code, with a search for lower electronic states, 2 runs (154 to 162 atoms): 259 to 378 s each on 32 vCPUs (AMD EPYC).", "a search for a fragment's poses with the learned potential PET-MAD (108 atoms): 541 s on 16 vCPUs (AMD EPYC).", "a search for a step's saddles with the learned potential PET-MAD, 2 runs (108 to 162 atoms): 1,300 to 3,293 s each on 16 vCPUs (AMD EPYC, Intel Xeon).", "a search for a fragment's poses among spectators with the learned potential PET-MAD (162 atoms): 576 s on 16 vCPUs (AMD EPYC).", "rev-vdW-DF2 search for a saddle and its ends in our DFT code, with the learned potential PET-MAD choosing the steps, 2 runs (162 atoms): 2,257 to 2,699 s each on 16 vCPUs (AMD EPYC, Intel Xeon).", "rev-vdW-DF2 single point on a slab in our DFT code, with a search for lower electronic states, 2 runs (154 atoms): 61 to 548 s each on 16 vCPUs (AMD EPYC).", "r²SCAN+rVV10 single point on a slab in our DFT code, with a search for lower electronic states (154 atoms): 332 s on 16 vCPUs (AMD EPYC).", "optB88-vdW single point on a slab in our DFT code, with a search for lower electronic states (154 atoms): 117 s on 16 vCPUs (AMD EPYC).", "RPBE single point on a slab in our DFT code, with a search for lower electronic states (154 atoms): 88 s on 16 vCPUs (AMD EPYC).", "r²SCAN+rVV10 single point on a slab in our DFT code, with a search for lower electronic states (162 atoms): 286 s on 32 vCPUs (AMD EPYC).", "optB88-vdW single point on a slab in our DFT code, with a search for lower electronic states (162 atoms): 190 s on 32 vCPUs (AMD EPYC).", "RPBE single point on a slab in our DFT code, with a search for lower electronic states (162 atoms): 219 s on 32 vCPUs (Intel Xeon).", "rev-vdW-DF2 force constants of an adsorbate by finite differences in our DFT code, 2 runs (162 atoms): 918 to 1,475 s each on 16 vCPUs (AMD EPYC, Intel Xeon)."]}